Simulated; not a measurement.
{"formula": "LiTaO3", "space_group": "R3c", "property": "relaxed structure and ground state", "method": {"name": "PBEsol", "program": "VASP 6.6.1", "in_general": "The crystal is relaxed with density functional theory in VASP, a plane-wave PAW code, using PBEsol, a GGA functional, with spin. DFT starts from a learned potential's guess (PET-MAD or PET-OMat) where that lies near the starting structure, and from the starting structure too where the guess goes far. A few collinear magnetic orders are tried wherever a moment survives, and the relaxation keeps the starting symmetry unless such an order lowers it. All this is at 0 K, for perfectly ordered crystals, without zero-point energy, spin–orbit coupling, a Hubbard U or long-range dispersion forces. VASP gives the energies, forces and stresses, and our own optimiser moves the atoms and the cell, with the stress corrected for the finite cutoff."}, "values": {"volume_Å3_per_atom": 10.51, "density_g_per_cm3": 7.45, "formation_energy_eV_per_atom": -2.766, "band_gap_eV": 3.77, "least_direct_gap_eV": 3.8, "magnetic_order": "none"}, "structure": {"cell": {"a": 5.141, "c": 13.78}, "sites": [["Li", "6a", 0, 0, 0], ["Ta", "6a", 0, 0, 0.2166], ["O", "18b", 0.048, 0.3439, 0.2864]], "relaxed_in": "PBEsol", "starting_structure": "a measured one from the Crystallography Open Database", "before_relaxation": {"space_group": "R3c", "cell": {"a": 5.154, "c": 13.783}, "sites": [["Li", "6a", 0, 0, 0], ["Ta", "6a", 0, 0, 0.2201], ["O", "18b", 0.0495, 0.3434, 0.289]]}}, "measured": ["Measured at 293 K: a = 5.154 Å and c = 13.783 Å (Hsu et al., Acta Crystallographica B, 1997; COD 2101846). The relaxed volume is 0.5% smaller. In the measured cell, the relaxed fractional coordinates put every atom within 0.04 Å of its measured place."], "notes_on_the_results": {"notes": ["Relaxed LiTaO₃: space group R3c, 10 atoms in the primitive cell, 10.51 Å³ per atom, 7.45 g/cm³", "Neighbours: Li has 6 O (3 at 2.04 and 3 at 2.28 Å) [LiO₆ octahedron, uneven bonds, angles 73 to 110°]. Ta has 6 O (3 at 1.92 and 3 at 2.06 Å) [TaO₆ octahedron, angles 83 to 97°]. O has 2 Ta at 1.92 and 2.06 Å and 2 Li at 2.04 and 2.28 Å. The shortest Li–Ta distance is 2.99 Å, Li–Li 3.75 Å and Ta–Ta 3.75 Å.", "Formation energy: −2.766 eV per atom, from bcc Li (space group Im-3m), bcc Ta (space group Im-3m) and O₂ molecules.", "Magnetism: no moments survive from a start with parallel spins.", "Band gap (PBEsol): 3.77 eV, indirect, from a point near k = (0.01, 0.03, 0.47) to Γ. At their nearest, the two edges' k-points lie 0.22 Å⁻¹ apart. The least direct gap is 3.80 eV, at Γ. Here k is in the reciprocal axes of the conventional cell."]}, "run_times": {"this_calculation": ["VASP, PBEsol single point, 2 runs (10 atoms): 22 s (4×4×4 k-mesh, spin-polarised, light settings) and 34 s (6×6×6 k-mesh) on 16 vCPUs.", "The learned potential PET-OMat, finite-difference Hessian to precondition DFT's relaxation (10 atoms): 15 s on 4 vCPUs (Intel Xeon).", "VASP, PBEsol relaxation (10 atoms, 4×4×4 k-mesh, 3 steps): 36 s on 16 vCPUs (Intel Xeon).", "VASP, PBEsol single point with band energies (10 atoms, 108 k-points, bands at 91 k-points): 1.8 min on 16 vCPUs (AMD EPYC).", "Together these used 55 vCPU-minutes."]}}